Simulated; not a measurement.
{"formula": "ZnSnSbP", "space_group": "Cc", "property": "large polarons", "method": {"name": "r²SCAN+rVV10, by Fröhlich's model and Feynman's solution of it, from the band masses, the Born charges and the vibrations at Γ, with the response to a field in r²SCAN", "program": "dft", "known_error": "In our tests on six simple semiconductors and halides, the electrons' coupling lay within 20% of the value that follows from measurements in five (listed by Devreese, arXiv:cond-mat/0004497) and was half of it in CuCl (whose measured phonon we took from memory), and holes, edges of d or f bands and compounds of Pb, Bi or Po weren't tested."}, "notes": ["Spin–orbit coupling is left out. Where an edge is made of the levels of Sn or Sb, other than s levels, it can change that carrier's mass severalfold, and the other values change with the mass.", "Masses are in electron masses, at the polar phonons' energy from each band edge, and α is the Fröhlich coupling. The model leaves out short-range forces, which can trap a carrier whatever its α.", "Here k is in the reciprocal vectors of the cell that is given.", "The remaining notes are on the crystal's structure and ground state.", "Without spin–orbit coupling, a narrow gap in r²SCAN+rVV10 of a compound of Sb, Te, Hg or Tl can be too wide as well as too narrow."], "caution": "Some of these results are doubtful; see the notes after them.", "values": {"electron_frohlich_coupling": 0.044, "electron_polaron_binding_meV": 1.4, "electron_polaron_mass_m_e": 0.056, "hole_frohlich_coupling": 0.102, "hole_polaron_binding_meV": 3.3, "hole_polaron_mass_m_e": 0.17, "mean_longitudinal_polar_phonon_meV": 32}, "structure": {"cell": {"a": 8.429, "b": 8.431, "c": 7.268, "beta": 125.34}, "sites": [["Zn", "4a", 0, 0.1494, 0], ["Sn", "4a", 0.0378, 0.3886, 0.5008], ["Sb", "4a", 0.1316, 0.1097, 0.7513], ["P", "4a", 0.1564, 0.3652, 0.2499]], "relaxed_in": "r²SCAN+rVV10", "starting_structure": "a calculated one from the Open Quantum Materials Database"}, "ground_state": {"method": "r²SCAN+rVV10", "program": "dft", "energy_above_hull_meV_per_atom": 24, "magnetic_order": "none"}, "notes_on_the_results": {"notes": ["ε∞ is 14.03 and ε₀ is 16.0, and 1/ε∞ − 1/ε₀, as a mean over directions, is 0.00890. The longitudinal polar modes that screen most lie between 21 and 42 meV.", "Electrons, at Γ: the conductivity mass is 0.056, and α uses ⟨√m⟩² = 0.055. Summed over the polar modes, α is 0.04, and with a mean phonon of 32 meV the length √(ħ/2mω) is 46.7 Å. The polaron is bound by 1.4 meV, and its mass is 0.056. Another valley at the zone-boundary point k = (0, 1, 0), 0.05 eV further from the gap, is left out.", "Holes, at Γ: the conductivity mass is 0.17, and α uses ⟨√m⟩² = 0.28. Summed over the polar modes, α is 0.10, and with a mean phonon of 32 meV the length √(ħ/2mω) is 20.8 Å. The polaron is bound by 3.3 meV, and its mass is 0.17. With the band's anisotropy, the coupling adds to the polaron's mass, to first order, as α = 0.18 would in a round band. By direction and band, the masses run from about 0.035 to 1.5 or more, so one mass stands for them only roughly.", "Each band within 0.12 eV of an edge is calculated out to 0.4 Å⁻¹ from it, and interpolated smoothly between the calculated directions. The conductivity mass is from the carriers' mean squared speed in those bands, by Boltzmann's weights. Their kT is set to two fifths of the phonons' energy, so that a parabolic band's current would be carried at that energy.", "For the coupling and the range of masses, a band is taken as a parabola in each direction, which understates α and the polaron's mass where it flattens further out. Where it doesn't reach the phonons' energy, the parabola is fitted where it comes nearest to that, and is rough. In the coupling, a split-off band counts by its Boltzmann factor at 300 K, or is left out if it's over 0.04 eV away and flat in some direction. A polaron's mass is the conductivity mass times the factor that Feynman's whole solution gives for the ellipsoid that best fits its band.", "With so narrow a calculated gap, ε∞ and a light band's mass can be far off, and the polarons' values with them."]}, "run_times": {"this_property": ["r²SCAN+rVV10 finite-difference Γ-point phonons with their ground state (8 atoms, 200 k-points): 1.9 min on 16 vCPUs (AMD EPYC).", "r²SCAN DFPT permittivity and Born charges with their ground state (8 atoms, 200 k-points, further k-points of its own for the field's response): 2.3 min on 16 vCPUs (AMD EPYC).", "r²SCAN+rVV10 single point with band energies (8 atoms, 120 k-points, bands at 105 k-points): 9 s on 16 vCPUs (AMD EPYC).", "r²SCAN+rVV10 single point with band energies, 6 runs (8 atoms, 120 k-points): from 13 s to 27 s (both of those: bands at 10 k-points) on 4 vCPUs, summing to 1.8 min.", "Together these used 77 vCPU-minutes."]}}